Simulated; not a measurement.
{"formula": "MgZn2", "space_group": "Fd-3m", "property": "Bader charges", "method": {"name": "r²SCAN, with Bader's analysis of the density", "program": "our DFT code", "known_error": "In our tests on over 100 crystals, our DFT code's and VASP's mean charges of an element differed by 0.01 e in the median, and by about 0.3 e at most, in perchlorates, where our DFT code's match a calculation with all the electrons."}, "notes": ["A Bader charge is not an oxidation state: in a salt it's usually smaller, and in an alloy it also counts how the atoms share the space.", "Our own script averages the atoms' charges, and gives any maximum of the density on a bond between two like atoms of a non-metal or metalloid to those atoms.", "Electrons between the atoms, as in an electride, count as an atom's unless the density has a maximum there."], "caution": "The crystal's structure or ground state is in some doubt; see the notes after the results.", "structure": {"origin_choice": 2, "cell": {"a": 7.282}, "sites": [["Mg", "8a", 0.125, 0.125, 0.125], ["Zn", "16d", 0.5, 0.5, 0.5]], "relaxed_in": "r²SCAN", "starting_structure": "a calculated one from the Materials Project"}, "values": {"mean_charges_e": {"Mg": 1.56, "Zn": -0.78}, "mean_basin_volumes_Å3": {"Mg": 6.6, "Zn": 20.8}}, "ground_state": {"method": "r²SCAN", "program": "our DFT code", "energy_above_hull_meV_per_atom": 10, "magnetic_order": "none"}, "notes_on_the_results": {"notes": ["The remaining notes are on the crystal's structure and ground state.", "The crystal lies 10 meV per atom above another structure of this formula, one from the Materials Project in space group P6_3/mmc."]}, "run_times": {"this_property": ["Our DFT code, r²SCAN single point with Bader charges (6 atoms, 1,024 k-points): 9 s on 4 vCPUs (AMD EPYC)."]}}